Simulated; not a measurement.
{"formula": "Bi2MnTe4", "space_group": "R-3m", "property": "relaxed structure and ground state", "method": {"name": "AM05", "program": "VASP 6.6.1", "in_general": "The crystal is relaxed with density functional theory in VASP, a plane-wave PAW code, using AM05, a GGA functional, with spin. DFT starts from a learned potential's guess (PET-MAD or PET-OMat) where that lies near the starting structure, and from the starting structure too where the guess goes far. A few collinear magnetic orders are tried wherever a moment survives, and the relaxation keeps the starting symmetry unless such an order lowers it. All this is at 0 K, for perfectly ordered crystals, without zero-point energy, spin–orbit coupling, a Hubbard U or long-range dispersion forces. VASP gives the energies, forces and stresses, and our own optimiser moves the atoms and the cell, with the stress corrected for the finite cutoff.", "caveats": ["Spin–orbit coupling, which is left out, may narrow or close this gap. In our tests on 266 insulators with bismuth, pooled over methods from PBE and r²SCAN to hybrids and G₀W₀, it took 0.45 eV off the gap in the median, and up to 1.7."]}, "caution": "Some of these results are doubtful; see the notes after them.", "structure": {"cell": {"a": 4.281, "c": 41.331}, "sites": [["Bi", "6c", 0, 0, 0.4207], ["Mn", "3a", 0, 0, 0], ["Te", "6c", 0, 0, 0.1296], ["Te", "6c", 0, 0, 0.2977]], "relaxed_in": "AM05", "starting_structure": "a measured one from the Crystallography Open Database", "before_relaxation": {"space_group": "R-3m", "cell": {"a": 4.334, "c": 40.91}, "sites": [["Bi", "6c", 0, 0, 0.4249], ["Mn", "3a", 0, 0, 0], ["Te", "6c", 0, 0, 0.1333], ["Te", "6c", 0, 0, 0.2944]]}}, "values": {"volume_Å3_per_atom": 31.24, "density_g_per_cm3": 7.47, "formation_energy_eV_per_atom": -0.135, "band_gap_eV": 0.51, "least_direct_gap_eV": 0.69, "magnetic_order": "antiferromagnetic", "net_spin_moment_μB_per_formula_unit": 0.0, "largest_atomic_spin_moment_μB": 4.16}, "measured": ["Measured at an unlisted temperature: a = 4.334 Å and c = 40.910 Å (Lee et al., CrystEngComm, 2013; COD 7210230). The relaxed volume is 1.4% smaller. In the measured cell, the relaxed fractional coordinates put every atom within 0.18 Å of its measured place."], "notes_on_the_results": {"notes": ["Relaxed Bi₂MnTe₄: space group R-3m, 7 atoms in the primitive cell, 31.24 Å³ per atom, 7.47 g/cm³", "Neighbours: Bi has 6 Te (3 at 3.03 and 3 at 3.27 Å) [BiTe₆ octahedron, angles 82 to 94°]. Mn has 6 Te at 2.88 Å [MnTe₆ octahedron, angles 84 to 96°]. Te1 has 3 Bi at 3.03 Å. Te2 has 3 Mn at 2.88 Å and 3 Bi at 3.27 Å.", "The strongest bonds, judged by their lengths, form layers, and the shortest contact between those is Te–Te at 3.94 Å.", "DFT ends in this structure both from the starting structure and from a learned potential's guess.", "Formation energy: −0.135 eV per atom, from rhombohedral Bi (space group R-3m), fcc Mn (space group Fm-3m, not its usual form) and trigonal Te (space group P3_121).", "Magnetism: antiferromagnetic, with no net moment. Spins are opposed in 2/3 of the Mn–Mn pairs at 4.28 Å. The spins form alternating (101) layers, 3.7 Å apart. The moments within atomic spheres, whose radii are about 0.4 of each atom's shortest bond and so grow with it, are Mn ±4.16 μB.", "This is the lowest state found from nine collinear starts. On one structure close to the final one, rougher runs with fewer k-points give the states these energies in meV per Mn, by the share of Mn–Mn pairs that are opposed: this order (2/3 at 4.28 Å and 1/3 at 14.00 Å), −25; 2/3 at 4.28 Å and 2/3 at 14.00 Å, −24; none at 4.28 Å and all at 14.00 Å, −4.8; parallel, 0. With each relaxed and with the full k-points, this state lies 24 meV per Mn below parallel spins.", "By our own fit to the orders' energies, the Mn–Mn pairs at 4.28 Å favour opposed spins, yet this order has 1/3 of them parallel. So a non-collinear order, which this search leaves out, may be lower.", "This order strains the crystal by up to 0.3% and shifts atoms by up to 0.01 Å, which is averaged out in the structure above. Before that averaging, Mn has 6 Te (4 at 2.87 and 2 at 2.89 Å).", "Band gap (AM05): 0.51 eV, indirect. The least direct gap is 0.69 eV. That is in the zone of the magnetic cell, which is twice as large as the crystal's primitive cell and folds its bands. Spin–orbit coupling, which is left out, may narrow or close this gap. In our tests on 266 insulators with bismuth, pooled over methods from PBE and r²SCAN to hybrids and G₀W₀, it took 0.45 eV off the gap in the median, and up to 1.7."], "on_the_method": {"caveats": ["By our own fit to the orders' energies, the Mn–Mn pairs at 4.28 Å favour opposed spins, yet this order has 1/3 of them parallel. So a non-collinear order, which this search leaves out, may be lower."]}}, "run_times": {"this_calculation": ["VASP, AM05 single point, 25 runs (spin-polarised): from 26 s (7 atoms, 64 k-points, light settings) to 4.4 min (14 atoms, 64 k-points, light settings) on 16 vCPUs, summing to 36 min.", "VASP, AM05 single point, 2 runs (28 atoms, 32 k-points, spin-polarised, light settings): 9.7 to 12 min each on 32 vCPUs (AMD EPYC).", "The learned potential PET-OMat, finite-difference Hessian to precondition DFT's relaxation, 13 runs: from 11 s (7 atoms) to 14 s (14 atoms) on 4 vCPUs (AMD EPYC), summing to 2.7 min.", "VASP, AM05 relaxation, 13 runs (spin-polarised): from 2.2 min (7 atoms, 64 k-points, 4 steps) to 54 min (14 atoms, 36 k-points, 7 steps) on 16 vCPUs, summing to 2.9 h.", "VASP, AM05 single point with band energies (14 atoms, 64 k-points, bands at 202 k-points, spin-polarised): 20 min on 16 vCPUs (AMD EPYC).", "Together these used 73 vCPU-hours."]}}